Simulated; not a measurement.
{"film": "amorphous InGaZnO₄ (cooled at 3 K/ps)", "defect": "one H in an oxygen vacancy", "method": "Plane-wave PAW DFT in VASP 6.6.1, with the potentials In_d, Ga_d_GW, Zn, O and H, at 450 eV, in a periodic amorphous cell of about 72 metal atoms, made self-consistent at the one k-point (¼, ¼, ¼). Each run begins with a rough one in PBEsol, which in a charged cell gives a BRMIX warning, as it starts from neutral atoms. Every run is a single point at a structure that r²SCAN relaxed in our DFT code, in a cell that a learned potential had quenched. A defect's structure is a minimum from a search about one site. It needn't be the lowest there, nor its charge the stable one. The cell has one defect for about 100 O, and a uniform background cancels any charge. Its O are matched to the perfect film's by the least movement, which also names any vacant site, and a distance from the defect is from the nearest of that site and its H. r²SCAN and LAK are meta-GGAs, and HSE06 is a screened hybrid. A shift is a core electron's binding energy, as XPS sees it, less its element's mean in the perfect cell. An initial-state shift has no hole, and is that of the depth of r²SCAN's 1s level, for the metals too. A shift with the hole comes from the cost in total energy of taking an electron from one atom's O 1s, In 3d, Ga 2p or Zn 2p shell and out of the cell, while the valence electrons relax, without spin, and the atoms and the other core electrons are held. That cost less the 1s level's depth is set against its mean over eight O, or two atoms of that metal, drawn at random from the perfect cell, and the difference is added to the initial-state shift. A defect's cell is aligned with the perfect one on the levels of the half of the atoms that lie furthest from the defect. The atoms described are any hydroxyl's O, the nearest metal to any H on metal and, where electrons are trapped, the nearby metal or pair of metals whose spheres gain most s electrons in r²SCAN. Beside an H, those must also match the metals that hold the electrons in our DFT code. If that leaves no O or no metal, the most changed one is added, which is that within 4 Å whose 1s level the defect moves most, up or down. In, Ga and Zn count as bonded to O within 2.65, 2.35 and 2.5 Å, and to H within 2.45, 2.2 and 2.25, and H to O within 1.3.", "film's_making": "The film is modelled by 8 cubic, periodic and stoichiometric cells of 168 atoms, with no surface and no hydrogen of their own. A learned potential cooled each from a melt, at 3 K/ps from 1,900 to 700 K, at no pressure. r²SCAN relaxed the cells to zero pressure, though a cube keeps a shear stress of about 1 GPa, and aged them: it put a vacancy (neutral, and +2) or a proton at each O, or a hydride beside each metal atom, relaxed, undid that and relaxed again, and kept any form that was over 0.04 eV lower with no O–O or metal–metal bond. A wider search can still find lower ones. A sputtered or ALD film isn't made so, and its structure may differ.", "known_errors": "An initial-state shift can have the wrong sign beside a defect: in our first 450 or so defects, r²SCAN's hole added 0.4 to 1.0 eV at a hydroxyl, and took 0.3 to 1.0 eV from a metal with trapped electrons, 0.2 ± 0.1 from a hydride's metal and 0.1 ± 0.2 from an O beside a vacancy. Beside a charged defect that was alone, with no free carriers, the shifts would be roughly 0.2 eV higher for each positive charge and lower for each negative one, which can be 100% of them, and that isn't added. The few drawn atoms leave the zero of the shifts with a hole unsure by about 0.04 eV, or 8% of a shift of 0.5 eV. In five defects' cells, a cutoff of 600 eV or four k-points moved r²SCAN's shifts by at most 0.01 eV, or 2% of their mean size. Between gases, such shifts were within about 5% of those of PySCF with all electrons, though each metal had only two or three gases. No larger cell was tried, and no second code has repeated a film.", "lab_check": "Against hydroxyls' measured O 1s shifts in eight crystalline hydroxides and oxyhydroxides, r²SCAN's were 14% (0.16 eV) off on average, mostly too small, which passes our bar of 25%. LAK's and HSE06's were 12% off. In amorphous InGaZnO₄, ZnGa₂O₄ and ZnAl₂O₄, seven separations of O 1s from a metal's line, less the same in that metal's own oxide, were 92% (0.23 eV) off in r²SCAN, which misses that bar, though the sources themselves scatter by 0.1 to 0.3 eV. The shifts of metal–metal bonds in GaSe and InSe had the right sign and were 33% too small, but are too few for a test. No shift at a vacancy or a hydride was checked.", "series": "XPS shifts: single H atoms in oxygen vacancies in amorphous InGaZnO₄ (cooled at 3 K/ps)", "cell": {"name": "cell 1, site 100", "atoms_with_no_defect": "In24 Ga24 Zn24 O96", "side_Å": 12.86, "film's_density_g/cm³": 5.88}, "charge": "−1", "hydrogen_is": "H on metal", "metals_about_the_vacant_site_in_the_perfect_film": "Ga3", "atoms_within_4_Å_of_the_defect_or_described_below,_by_their_numbers_in_this_cell,_xyz_in_Å": "the vacant site: -0.88 -0.49 0.26; H 167: 0.00 0.00 0.00; Ga 45: 0.29 -0.84 -1.24; O 138: -1.66 -2.27 0.30; Ga 24: -2.42 1.25 0.79; Ga 47: 0.50 0.50 2.33; O 129: 0.81 -1.27 1.98; O 126: -0.73 1.69 1.67; O 91: -0.98 1.52 -1.77; Ga 46: 0.02 -2.74 1.05; O 120: 0.98 -2.52 -0.63; O 136: 1.66 0.03 -2.22; O 131: -3.41 0.34 -0.56; O 137: -1.02 -1.35 -2.48; O 114: 1.21 2.87 -0.32; Zn 68: -2.72 -2.77 1.90; In 10: 0.87 2.36 -2.28; In 12: -2.47 0.30 -2.64; O 81: -3.15 0.94 2.41; In 6: -1.95 -3.20 -1.61; Ga 43: 3.21 -0.38 -1.28; Zn 50: -0.36 3.43 0.61; O 146: 2.02 1.51 2.59; O 115: -2.30 2.99 0.01; Zn 56: -4.53 -1.32 -0.38; O 76: 3.73 0.77 0.02; O 124: -0.29 0.24 4.04; O 85: -4.39 -1.88 1.45; In 17: -0.41 -5.41 0.71", "about_this_form": ["A wider search in r²SCAN has since found a lower form at this site and charge.", "In r²SCAN this form's highest filled level lies over the conduction edge or within 0.3 eV of it, so in a larger cell the band may take its electrons.", "Its H is bonded as at charge +1, and metals nearby trap the two further electrons. Except in Ga-rich films with no In, such forms nearly always lie over their site's form at +1 in HSE06, even with the Fermi level at the conduction edge."], "atoms": [{"line": "O 1s of atom 138", "is": "the most changed O within 4 Å", "neighbours_(and_how_many_O_each_metal_has)": "Ga at 1.90 Å (3 O), Zn at 1.97 Å (4 O), In at 2.14 Å (5 O)", "from_the_defect_Å": 1.94, "in_the_perfect_film": "Ga at 1.80 Å (4 O), Zn at 1.96 Å (4 O), In at 2.16 Å (5 O)", "moved_from_there_Å": 1.53, "initial-state_shift_in_r²SCAN_eV": -0.46, "of_which_the_change_from_the_perfect_film_eV": -0.64, "shift_with_the_hole_eV": {"r²SCAN": -0.82, "LAK": -0.86, "HSE06": -0.85}}, {"line": "Ga 2p of atom 45", "is": "the nearest metal to an H on metal", "neighbours": "O at 1.87, 1.90 and 1.92 Å; H at 1.53 Å; nearest metal Ga at 2.96 Å", "from_the_defect_Å": 1.53, "in_the_perfect_film": "O at 1.89, 1.89, 1.90, 1.94 and 2.10 Å; nearest metal Ga at 2.78 Å", "moved_from_there_Å": 0.44, "initial-state_shift_in_r²SCAN_eV": 0.23, "of_which_the_change_from_the_perfect_film_eV": -0.09, "shift_with_the_hole_eV": {"r²SCAN": 0.09, "LAK": 0.09, "HSE06": 0.08}}, {"line": "Ga 2p of atom 46", "is": "a metal with a share of the trapped electrons", "neighbours": "O at 1.90, 1.91 and 1.95 Å; nearest metal In at 2.73 Å", "from_the_defect_Å": 2.55, "in_the_perfect_film": "O at 1.80, 1.81, 1.86 and 1.89 Å; nearest metal Ga at 2.78 Å", "moved_from_there_Å": 0.77, "s_electrons_gained_in_r²SCAN": 0.11, "initial-state_shift_in_r²SCAN_eV": -0.09, "of_which_the_change_from_the_perfect_film_eV": -0.15, "shift_with_the_hole_eV": {"r²SCAN": -0.75, "LAK": -0.8, "HSE06": -0.77}}, {"line": "In 3d of atom 17", "is": "a metal with a share of the trapped electrons", "neighbours": "O at 2.13, 2.15, 2.19 and 2.33 Å; nearest metal Ga at 2.73 Å", "from_the_defect_Å": 4.96, "in_the_perfect_film": "O at 2.11, 2.12, 2.15, 2.16 and 2.35 Å; nearest metal Ga at 3.28 Å", "moved_from_there_Å": 0.17, "s_electrons_gained_in_r²SCAN": 0.1, "initial-state_shift_in_r²SCAN_eV": 0.25, "of_which_the_change_from_the_perfect_film_eV": -0.24, "shift_with_the_hole_eV": {"r²SCAN": -0.31, "LAK": -0.33, "HSE06": -0.38}}], "other_atoms_within_4_Å": {"columns": "the atom (and its neighbours), its distance from the defect in Å, its initial-state shift in r²SCAN, and the change in that from the perfect film, in eV", "rows": ["Ga 24 (4 O, was 5 O) 2.38 0.32 0.24", "Ga 47 (4 O) 2.43 0.09 0.12", "O 129 (Ga2Zn) 2.48 0.05 -0.19", "O 126 (InGa2Zn) 2.49 0.28 0.36", "O 91 (In2Ga, was In2Ga2) 2.53 -0.78 -0.30", "O 120 (Ga3) 2.78 0.22 0.01", "O 136 (In2Ga2) 2.78 0.70 -0.02", "O 131 (InGaZn2) 2.78 0.43 0.27", "O 137 (In3Ga) 2.88 0.71 -0.16", "O 114 (In2Zn) 3.13 -0.33 -0.09", "Zn 68 (4 O) 3.35 -0.48 0.11", "In 10 (5 O) 3.39 -0.09 -0.09", "In 12 (6 O) 3.40 -0.32 -0.07", "O 81 (In2Ga) 3.44 -0.72 0.14", "In 6 (5 O, was 4 O) 3.46 0.12 -0.55", "Ga 43 (4 O) 3.48 0.19 0.08", "Zn 50 (4 O) 3.50 0.51 0.17", "O 146 (InGa2) 3.61 0.01 0.07", "O 115 (InGa2Zn) 3.76 0.15 -0.24", "Zn 56 (4 O) 3.79 -0.10 0.09", "O 76 (In3Ga) 3.81 -0.01 0.09", "O 124 (InGaZn2) 3.90 0.31 0.05", "O 85 (InGaZn2, was GaZn2) 3.95 -0.45 -0.18"]}, "initial-state_shifts_in_r²SCAN_of_the_cell's_95_O": {"mean_change_from_the_perfect_film_of_the_15_within_4_Å_eV": -0.06, "greatest_eV": {"here": 0.82, "at_the_same_sites_in_the_perfect_film": 0.87}, "number_over_+0.8_eV": {"here": 1, "at_the_same_sites_in_the_perfect_film": 1}}, "rough_addition_to_the_shifts_beside_the_defect_if_it_were_alone,_with_no_background_or_free_carriers,_as_a_point_charge_in_the_film's_calculated_static_permittivity_eV": -0.21, "mean_seconds_for_one_hole_on_16_vCPUs,_with_the_last_two_starting_from_r²SCAN's_orbitals": {"the start in PBEsol": 200, "r²SCAN": 404, "LAK": 436, "HSE06": 2679}, "run_times": ["r²SCAN ground state, with core levels and field gradients, in VASP, 2 runs (168 atoms): 471 to 619 s each on 16 vCPUs (Intel Xeon).", "single points with a core hole in r²SCAN, then LAK, then HSE06, in VASP, 4 runs (168 atoms): 2,853 to 4,798 s each on 16 vCPUs (AMD EPYC, Intel Xeon).", "LAK ground state, with core levels and field gradients, in VASP (168 atoms): 907 s on 16 vCPUs (AMD EPYC).", "HSE06 ground state, with core levels and field gradients, in VASP (168 atoms): 3,144 s on 16 vCPUs (AMD EPYC)."]}